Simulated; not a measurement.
{"property": "core-level binding energies and their shifts (XPS)", "surface": "β-Si₃N₄(0001) with 6.0 OH and 6.0 NH per nm²", "species": "AlMe2(OiPr) (isopropoxodimethylaluminium), adsorbed whole. Its Al is bonded to 1 O of the surface. It accepts 2 hydrogen bonds.", "structure_from": "r²SCAN+rVV10 in our DFT code relaxed it, after a search with a learned potential. It's the lowest structure found in which the adsorbate stays whole, and its reactions, which may lead lower, weren't searched for. In that functional it lies at -1.72 eV from the clean slab and the free adsorbate.", "series": ["Core levels after adsorption of compounds of Al on β-Si₃N₄(0001) with 6.0 OH and 6.0 NH per nm², changing the ligands", "Core levels after adsorption of AlMe2(OiPr) on β-Si₃N₄(0001), changing how the surface is ended"], "slab": "The slab was cut from the bulk crystal, with five atomic planes. Its lowest layers are held at the bulk's places, and their cut bonds are capped with H. Its top was annealed with the learned potential PET-MAD-S 1.6, and r²SCAN+rVV10 then chose among several forms. Here its cell has 45 Si, 60 N, 49 H, 10 O, Al and 5 C in all, on 1.50 nm², which makes 0.67 of the added species per nm². The crystal's own narrow channels run straight through the slab, to its held back. Its lowest empty level lies at its back. The clean face is metastable, as a rearranged form of a slab of 150 atoms lies about 5.2 eV lower in r²SCAN+rVV10.", "definition": "A binding energy is the energy that takes one electron out of that atom's core shell, with the other electrons relaxed and the nuclei held, as in the main line of an X-ray photoelectron spectrum (XPS). It counts from the clean face's vacuum level, with the substrate's own lines held where they are on the clean face, as spectra are aligned in practice. A measured spectrum counts from the sample's Fermi level, and so lies several eV lower, so it's the distances between the lines here, the substrate's included, that compare with one. A shift is this line less the other, so that a positive one is a higher binding energy. Its initial-state part is the change in the depth of the shell's Kohn–Sham level without a hole, and its final-state part is the rest, which is negative where the hole is better screened. Satellites, multiplets and vibrations are left out.", "method": "Plane-wave PAW DFT in VASP 6.6.1, in r²SCAN, HSE06 and PBEsol, all on that one structure, with a cutoff of 450 eV, real-space projectors, Gaussian smearing of 0.05 eV, the Γ point, and the Coulomb kernel cut off across the vacuum. The PAW files are Si_GW, N_GW, H, O, Al_GW and C. Each energy is the difference of two self-consistent total energies, with and without the hole (ΔSCF). The hole is spherical and has no spin, and the rest of the core is frozen. The runs have no spin. The electron leaves the slab. Our own classical correction turns the thin slab, with a hole in every cell, into a thick solid with one hole. It treats the hole as a charge in a layered dielectric (after Komsa and Pasquarello, Phys. Rev. Lett. 110, 095505, 2013), whose permittivity is the slab's own answer to a field in r²SCAN. With a hole the bands' fillings are held, with few or no empty bands, so VASP's warnings of too few bands and of their order are expected. The energy is minimised until a step gains under 3 meV, or for at most 16 steps (twice, if those still gain over 30), in PBEsol from the ground state's orbitals, and then in each other functional from the last one's. That aims at the state which grows out of the ground state, though where the hole pulls an empty level down, electrons can drift into it. Charges are Bader's, from critic2, and count the hole's own. They're only a rough guide to a shift, since a hole makes its atom's basin swell, and the border between two atoms of one element moves easily. So a species' gain of Bader electrons overstates what the hole draws from the slab, most of all where its atom is bonded to the surface. A bond here is a distance within about 0.4 Å of the sum of two covalent radii.", "scale": "The calculation gives only differences, so each functional is made to match one measured line of each element, which no shift depends on: Al 2p3/2 at 72.7 eV from the Fermi level in aluminium (as given by Preobrajenski et al., 2021), with HSE06 made to match r²SCAN on AlCl3 gas instead; O 1s at 539.9 eV in H2O gas (as given by Ozaki et al., 2016); C 1s at 290.84 eV in CH4 gas (as given by Wang and Chong, 2025); N 1s at 405.52 eV in NH3 gas (as given by Jana and Herbert, 2023); Si 2p3/2 at 107.1 eV in SiH4 gas (our estimate from the 107.3 eV that Ozaki et al., 2016 give for Si 2p, which we take for the doublet's centre). ", "known_errors": "Our lab check was on OH, water and small molecules on oxides, half of them on TiO₂. r²SCAN missed 14 measured shifts between two lines of one element in one sample by 0.30 eV on average, or 11% of their mean size (HSE06 by 0.31 eV and PBEsol by 0.29 eV), and by 1.1 at most, and had the right sign in 14 of the 14 of 0.2 eV or more. It missed 4 distances between lines of unlike elements by 0.34 eV on average, or 0.16% (HSE06 by 0.26 eV and PBEsol by 0.53 eV), and by 0.5 at most. That met our own marks. It had no case like this one, with such a species on this sort of substrate, so these values' errors may be larger. The scale of Al is set in a metallic crystal, and carries over to other materials less well. On such scales r²SCAN's binding energies of gases were off from measurements by -0.1 to +0.1 eV for Sn, -1.2 to -0.3 eV for Ti, -1.1 to -0.3 eV for Cr, +0.3 to +0.4 eV for Fe and +0.2 to +0.9 eV for Co (at most 0.3%), and no other element was tested. A distance between such a line and another element's has that error too, and shifts between like compounds should be surer. On the molecules by which we chose the PAW files, r²SCAN's shifts differed on average from those of all-electron PySCF, whose whole core relaxes, by 0.15 eV for Al (6%; 6 molecules; 0.09 eV in the final-state part alone), 0.03 eV for O (2%; 8 molecules; 0.05 eV in the final-state part alone), 0.05 eV for C (1%; 10 molecules; 0.03 eV in the final-state part alone), 0.04 eV for N (1%; 8 molecules; 0.02 eV in the final-state part alone) and 0.18 eV for Si (7%; 6 molecules; 0.11 eV in the final-state part alone). In tests on a few insulators and semiconductors, a line moved by 0.03 eV on average and 0.16 at most with the holes twice as far apart, at the same coverage (21 holes, in PBEsol); by 0.03 eV on average and 0.10 at most with a thicker slab (9 holes, in PBEsol); by 0.01 eV on average and 0.08 at most with a finer k-mesh (15 holes, in PBEsol); by 0.03 eV on average and 0.13 at most with a cutoff of 600 eV and exact projectors (9 holes, in r²SCAN). Between our thin slabs of one compound, the distance of the substrate's own lines from each other varies by up to about 0.4 eV (0.7 in SrTiO₃). No shift of a surface species from a free molecule was checked against measurements, and such a one also has the error of the face's vacuum level. The lines are for this coverage, and include the field of the species in the other cells. In three PBEsol tests outside metals, a quarter of the coverage moved a line by 0.14 to 0.37 eV, or 14 to 27% of the species' change to the vacuum level. A line also depends on its structure: bonds 0.02 Å shorter moved one molecule's Hf 4f by 0.22 eV.", "substrate": {"about": "Its own lines are of a hole on one atom near the clean slab's middle, which is only 4 Å under its outermost atoms, moved by their initial-state shifts to the mean of that element's atoms there.", "binding_energy_eV": {"Si 2p3/2": {"r²SCAN": 107.09, "HSE06": 107.14, "PBEsol": 106.93}, "N 1s": {"r²SCAN": 402.82, "HSE06": 402.9, "PBEsol": 402.92}}, "standard_deviation_of_those_atoms'_levels_in_r²SCAN_eV": {"Si": 0.03, "N": 0.1}, "electronic_permittivity_in_the_slab's_middle_in_r²SCAN": 4.0, "change_of_the_vacuum_level_from_the_clean_face's_in_r²SCAN_eV": -0.24}, "lines": [{"line": "Al 2p3/2", "atom": "Al1", "which_is": "Al in AlMe2(OiPr), bonded to O and 2 C, and to O of the surface", "atoms_like_it_with_itself": 1, "bond_lengths_ang": {"O": [1.82], "C": [1.96, 1.96], "surface O": [1.91]}, "height_over_the_clean_face's_outermost_heavy_atom_ang": 1.7, "binding_energy_eV": {"r²SCAN": 78.58, "HSE06": 78.53, "PBEsol": 78.48}, "shifts": [{"from": "free AlMe2(OiPr)'s Al bonded to O and 2 C", "eV": {"r²SCAN": -0.86, "HSE06": -0.9, "PBEsol": -0.9}, "initial-state_part_in_r²SCAN_eV": 0.16, "final-state_part_in_r²SCAN_eV": -1.02}], "in_r²SCAN": {"bader_charge_without_and_with_the_hole_e": [2.36, 2.56], "species'_gain_of_bader_electrons_with_the_hole": 0.15, "correction_for_the_hole's_images_already_included_eV": 2.4}}, {"line": "O 1s", "atom": "O2", "which_is": "O in AlMe2(OiPr), bonded to C and Al", "atoms_like_it_with_itself": 1, "bond_lengths_ang": {"C": [1.45], "Al": [1.82]}, "hydrogen_bonds": ["accepted from O, 1.68 Å from the H", "accepted from O, 1.76 Å from the H"], "height_over_the_clean_face's_outermost_heavy_atom_ang": 1.4, "binding_energy_eV": {"r²SCAN": 536.7, "HSE06": 536.66, "PBEsol": 536.84}, "shifts": [{"from": "free AlMe2(OiPr)'s O bonded to C and Al", "eV": {"r²SCAN": -0.1, "HSE06": -0.09, "PBEsol": -0.08}, "initial-state_part_in_r²SCAN_eV": 1.06, "final-state_part_in_r²SCAN_eV": -1.16}], "in_r²SCAN": {"bader_charge_without_and_with_the_hole_e": [-1.34, -0.79], "species'_gain_of_bader_electrons_with_the_hole": 0.13, "correction_for_the_hole's_images_already_included_eV": 2.39}}, {"line": "C 1s", "atom": "C3", "which_is": "C in AlMe2(OiPr), bonded to 3 H and Al", "atoms_like_it_with_itself": 2, "bond_lengths_ang": {"H": [1.09, 1.09, 1.09], "Al": [1.96]}, "height_over_the_clean_face's_outermost_heavy_atom_ang": 2.3, "binding_energy_eV": {"r²SCAN": 288.43, "HSE06": 288.47, "PBEsol": 288.52}, "shifts": [{"from": "free AlMe2(OiPr)'s C bonded to 3 H and Al", "eV": {"r²SCAN": -1.14, "HSE06": -1.15, "PBEsol": -1.16}, "initial-state_part_in_r²SCAN_eV": -0.19, "final-state_part_in_r²SCAN_eV": -0.95}], "in_r²SCAN": {"bader_charge_without_and_with_the_hole_e": [-0.71, -1.38], "species'_gain_of_bader_electrons_with_the_hole": 0.07, "range_of_the_like_atoms'_initial-state_shifts_from_this_one_eV": [0.0, 0.09], "correction_for_the_hole's_images_already_included_eV": 2.45}}, {"line": "C 1s", "atom": "C4", "which_is": "C in AlMe2(OiPr), bonded to H, O and 2 C", "atoms_like_it_with_itself": 1, "bond_lengths_ang": {"H": [1.1], "O": [1.45], "C": [1.52, 1.52]}, "height_over_the_clean_face's_outermost_heavy_atom_ang": 2.6, "binding_energy_eV": {"r²SCAN": 291.71, "HSE06": 291.75, "PBEsol": 291.73}, "shifts": [{"from": "free AlMe2(OiPr)'s C bonded to H, O and 2 C", "eV": {"r²SCAN": -0.18, "HSE06": -0.18, "PBEsol": -0.21}, "initial-state_part_in_r²SCAN_eV": 0.71, "final-state_part_in_r²SCAN_eV": -0.89}], "in_r²SCAN": {"bader_charge_without_and_with_the_hole_e": [0.47, -0.58], "species'_gain_of_bader_electrons_with_the_hole": 0.09, "correction_for_the_hole's_images_already_included_eV": 2.49}}, {"line": "C 1s", "atom": "C5", "which_is": "C in AlMe2(OiPr), bonded to 3 H and C", "atoms_like_it_with_itself": 2, "bond_lengths_ang": {"H": [1.09, 1.09, 1.09], "C": [1.52]}, "height_over_the_clean_face's_outermost_heavy_atom_ang": 2.2, "binding_energy_eV": {"r²SCAN": 289.97, "HSE06": 289.98, "PBEsol": 289.96}, "shifts": [{"from": "free AlMe2(OiPr)'s C bonded to 3 H and C", "eV": {"r²SCAN": -0.33, "HSE06": -0.32, "PBEsol": -0.36}, "initial-state_part_in_r²SCAN_eV": 0.63, "final-state_part_in_r²SCAN_eV": -0.96}], "in_r²SCAN": {"bader_charge_without_and_with_the_hole_e": [-0.01, -1.11], "species'_gain_of_bader_electrons_with_the_hole": 0.07, "correction_for_the_hole's_images_already_included_eV": 2.45}}, {"line": "O 1s", "atom": "O6", "which_is": "surface O bonded to H and Si, and to Al of the species", "atoms_like_it_with_itself": 1, "bond_lengths_ang": {"H": [1.05], "Si": [1.67], "species Al": [1.91]}, "hydrogen_bonds": ["donated to N, 1.52 Å from the H"], "height_over_the_clean_face's_outermost_heavy_atom_ang": -0.1, "binding_energy_eV": {"r²SCAN": 538.35, "HSE06": 538.32, "PBEsol": 538.28}, "in_r²SCAN": {"bader_charge_without_and_with_the_hole_e": [-1.57, -0.92], "correction_for_the_hole's_images_already_included_eV": 2.14}}], "agreement_of_the_functionals": {"shifts_whose_sign_they_agree_on": 4, "shifts_whose_sign_they_disagree_on": 0, "other_shifts_within_0.1_eV_of_zero_in_one_or_more": 1, "their_mean_span": "0.03 eV, or 5% of the shifts' mean size"}, "clean_face's_top_atoms'_binding_energies_in_r²SCAN_eV": ["O bonded to H and Si, 0.0 Å deep: 537.84"], "structure": {"about": "In Å, with z along the outward normal. The atoms with lines are numbered, and the rest of the species and the slab's nearest atoms follow.", "cell_ang": [[13.158, 0.0, 0.0], [-6.579, 11.395, 0.0], [0.0, 0.0, 23.0]], "atoms": ["Al1 0.00 0.00 0.00", "O2 -1.48 -1.01 -0.32", "C3 -0.36 1.84 0.57", "C4 -2.08 -1.62 0.86", "C5 -3.28 -2.47 0.46", "O6 0.63 0.20 -1.79", "C 1.39 -1.11 0.81", "H 2.37 -0.62 0.79", "H 1.51 -2.08 0.31", "H 1.20 -1.34 1.86", "H 0.39 2.54 0.18", "H -0.32 1.92 1.66", "H -1.33 2.22 0.27", "C -2.49 -0.56 1.87", "H -3.72 -2.92 1.35", "H -2.99 -3.28 -0.21", "H -4.05 -1.86 -0.02", "H -1.32 -2.28 1.31", "H -1.63 0.01 2.23", "H -3.19 0.14 1.41", "H -2.97 -1.02 2.73", "H 0.68 -0.76 -2.21", "Si 0.27 1.25 -3.05", "H -2.69 -0.23 -1.18", "H -1.20 -2.49 -1.25", "H -3.35 -2.86 -2.27", "H 2.95 0.83 -2.38", "O -0.99 -3.36 -1.67", "N 0.99 -2.00 -3.04", "H -1.85 1.79 -2.27", "O -3.46 0.13 -1.71", "N 0.73 0.40 -4.48", "N -1.40 1.46 -3.12", "H 1.81 -2.20 -2.46", "O -1.04 4.20 -1.69", "N 0.97 2.80 -2.84", "O -5.76 -3.38 -1.70", "O 3.12 -3.66 -1.72", "N -3.22 -2.29 -3.09", "Si 1.47 -1.16 -4.50", "Si -3.90 -0.73 -3.00", "N 3.34 1.46 -3.06", "H -1.72 -5.44 -2.38", "H -1.76 4.84 -1.77", "N -5.61 -0.97 -2.90"]}, "run_times": ["the ground state of a slab in VASP, in PBEsol and then r²SCAN and then HSE06, with its answer to a field (170 atoms): 1,135 s on 16 vCPUs (Intel Xeon).", "a core hole of a slab in VASP, in PBEsol and then r²SCAN and then HSE06, 6 runs (170 atoms): 737 to 1,113 s each on 16 vCPUs (AMD EPYC, Intel Xeon)."]}